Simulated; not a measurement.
{"formula": "Ba2Pt2In", "space_group": "Immm", "property": "electric field gradients and quadrupole couplings", "method": {"name": "r²SCAN", "program": "dft", "known_error": "These runs use the DFT code's usual PAW data, as the ground state did."}, "notes": ["The gradients are for atoms at rest. Vzz is the tensor's principal value of largest size. A coupling is the size of eQVzz/h, for the isotope's tabulated quadrupole moment Q (Stone, IAEA, INDC(NDS)-0833, 2021).", "Spin–orbit coupling is left out, which can move the gradients at and beside Pt and In. In our tests it moved some heavy elements' by next to nothing, and Bi's in Bi₂Se₃ by over half.", "We haven't compared a gradient at Pt with measurement, so the known error doesn't cover it.", "The gradients are those of the magnetic state, whose order, uneven filling of the orbitals or slight distortion can give a site a gradient or an asymmetry that the structure's symmetry forbids. Where it makes a site's atoms differ, the largest is given. An NQR line leaves out the hyperfine field of that order, which would split it."], "caution": "Some of these results are doubtful; see the notes after them.", "values": {"sites": {"Ba": {"Vzz_1e21_V_per_m2": -12.4, "asymmetry": 0.57, "isotope": "137Ba", "quadrupole_coupling_size_MHz": 70.9, "highest_NQR_line_MHz": 37.4}, "Pt": {"Vzz_1e21_V_per_m2": 26.0, "asymmetry": 0.68, "Vzz_axis": "along c"}, "In": {"Vzz_1e21_V_per_m2": 9.91, "asymmetry": 0.47, "isotope": "115In", "quadrupole_coupling_size_MHz": 185, "highest_NQR_line_MHz": 30.3}}}, "structure": {"cell": {"a": 4.594, "b": 6.022, "c": 10.034}, "sites": [["Ba", "4i", 0, 0, 0.3024], ["Pt", "4g", 0, 0.2662, 0], ["In", "2b", 0, 0.5, 0.5]], "relaxed_in": "r²SCAN", "starting_structure": "a calculated one from the Alexandria database"}, "ground_state": {"method": "r²SCAN", "program": "dft", "energy_above_hull_meV_per_atom": 63, "magnetic_order": "ferromagnetic", "kind_of_order_is_decided_in_this_method": false}, "notes_on_the_results": {"notes": ["By Löwdin's projections in the DFT code, Pt's d orbitals hold 9.12 electrons, and dxy + dx²−y² − (dxz + dyz)/2 − dz² is −0.10, with z along the axis of Vzz. These counts move charge from anions to cations, so they compare only between sites with like neighbours, and to about 0.03 electron. A positive imbalance makes Vzz more positive, but uneven p orbitals, which aren't counted, often outweigh it.", "The gradient at Pt is what is left of large parts that cancel.", "At Ba and In, a coarser mesh of k-points may change the gradient by up to a quarter, or by 0.04 × 10²¹ V/m² where it is small.", "The remaining notes are on the crystal's structure and ground state.", "Another structure of this formula, one built by analogy with a form of Sr₂Pt₂In, in space group C2/c, lies 57 meV per atom below the crystal.", "The magnetic order is undecided, since the lowest states are too close to rank with confidence. DFT often gives a metal weak moments that the real one lacks, so this one's may not be real."]}, "run_times": {"this_property": ["r²SCAN single point with electric field gradients (5 atoms, 3,072 k-points, spin-polarised): 88 s on 16 vCPUs (Intel Xeon).", "r²SCAN single point with electric field gradients on a coarser k-mesh as a check (5 atoms, 1,536 k-points, spin-polarised): 2.5 min on 4 vCPUs (Intel Xeon).", "r²SCAN single point (5 atoms, 768 k-points, spin-polarised): 69 s on 4 vCPUs (AMD EPYC).", "Together these used 38 vCPU-minutes."]}}